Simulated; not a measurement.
{"step": "AlH(CH3)2F* → AlH(CH3)F* + CH3*", "face": "γ-TiAl(110)", "about": "Part of a network of reactions for the thermal atomic layer deposition of TiAl on itself. The slab was cut from the crystal at rev-vdW-DF2's lattice (a = 2.808, c = 4.064 Å), and is 8.4 Å thick, with its lowest 57% of atoms held and Al outermost. Its indices are those of the usual four-atom cell, whose a is √2 times that one. In rev-vdW-DF2 it had the lowest surface energy, by only 1 to 3%, of 8 endings of 5 low-index faces that aren't polar, each in its smallest cell, at chemical potentials midway between those of the film's equilibria with its two neighbouring solids. In rev-vdW-DF2's tests of this slab with Cl, CO and an adatom, a finer k-mesh than the energies' moved an energy of adsorption by up to 0.02 eV (1.3%), a wider cell (where the site was the same) by 0.02 eV (1.4%), and more held layers by 0.09 eV (6.0%), where the percentages are of those energies' mean size. The film is taken to be this form of the crystal, though it may grow in another, or be amorphous. The clean slab has no moment in rev-vdW-DF2, but r²SCAN+rVV10 has a magnetic state that is 5 meV an atom lower, which isn't used.", "method": "Plane-wave PAW DFT in our DFT code. rev-vdW-DF2 made the structures and vibrations, from starts that learned potentials proposed, and r²SCAN+rVV10, optB88-vdW and RPBE are single points on those structures. optB88-vdW is close kin to rev-vdW-DF2, so their agreement shows little, and RPBE has no dispersion, so it binds large fragments too weakly. A star marks what is adsorbed. Each fragment is alone in its cell on a clean face, where a film that grows is crowded and rough. Energies are electronic, with no zero-point energy unless they say so. The slab is Al48Ti36, with its lowest 48 atoms held, in a cell of 1.37 nm² by 27.5 Å, with a dipole correction. Its k-mesh is 2×2 shifted for structures and 3×3 for energies, which are extrapolated from a Gaussian smearing of 0.2 eV. Each energy had a search for lower electronic states. rev-vdW-DF2's also tested for a magnet, and the other methods have spin only where it found one. Wavenumbers are with the slab held still, so by the reduced mass the stretch of a bond to one of its atoms is too low, by up to about half where that atom is much the lighter. Reactants and products are each at their lowest found, and apart, from runs that aren't among those timed here. Atoms count as bonded within 1.22 times the sum of their covalent radii plus 0.1 Å, and hollows of different stacking aren't told apart.", "search": "The learned potential PET-MAD began 18 scans and 40 guesses with the bonds half made, and refined the lowest, which it also tried at 24 other places. Another learned potential climbed from 32 copies of the lowest tops. DFT tried 1 of the lowest paths, and a lower one may exist. Moves between sites and conformers are taken to be faster than the step. One calculator jumped between all these structures, which is the likely cause of any warning on its trajectory's energy.", "known_errors": ["Against 15 barriers of small molecules on Ru, Rh, Ir and NiAl, derived from measurements (three are those of functionals that match molecular beams, one of them RPBE), the mean absolute error was 0.41 eV (46% of the mean size) in rev-vdW-DF2, 0.50 (55%) in r²SCAN+rVV10, 0.35 (39%) in optB88-vdW and 0.16 (18%) in RPBE. On average rev-vdW-DF2 put the 7 from the gas 0.56 eV (77%) too low, the 5 splittings on the surface 0.29 eV (31%) too low and the 3 recombinations 0.28 eV (22%) too high. In rev-vdW-DF2, 29 differences between them of over 0.2 eV (0.87 on average) were 58% off, and 86% had the right sign. So rev-vdW-DF2 missed our pass mark (0.2 eV and 25%, with differences under 50% off and 85% right in sign). RPBE met it. Trends between faces are barely tested. No measured case had a halogen, a precursor or a large ligand, or was on Mo or a silicide.", "In all 26 whole reactions that were checked against tabulated enthalpies (of metal halides, carbonyls and RuO₄), all four methods put the way from the gaseous precursor to the film too far uphill, by a mean 1.6 to 1.9 eV a molecule (47% to 57% of the mean size). Their spread doesn't show this error, and how it's shared among the steps is unknown.", "A random 162 steps were searched again on PET-MAD alone, about three times as hard and from another seed. In rev-vdW-DF2 its top was over 0.1 eV lower (about 14% of a typical barrier) in 24, and that much higher in 11. Only 10 of the lower ones were converged saddles that lead to the products, and those were at most 0.5 eV lower.", "As a test of the program alone, VASP made r²SCAN+rVV10 single points on the same structures for 1099 steps of smaller fragments without spin. Its barriers differed from our DFT code's by a mean 0.004 eV (0.6% of their mean size), and by at most 0.03."], "outcome": "The top is a saddle that was converged on DFT's forces, with a negative curvature along its mode. DFT relaxations from its two sides gave the structures before and after it. Those could stop at 0.05 eV/Å, so either may be a shelf and no true minimum.", "top_above_the_reactants_eV": {"rev-vdW-DF2": 0.2, "r²SCAN+rVV10": 0.07, "optB88-vdW": 0.33, "RPBE": 0.58, "range": "0.51 eV, 173% of their mean size (0.26 eV without RPBE)"}, "reaction_energy_eV": {"rev-vdW-DF2": -0.02, "r²SCAN+rVV10": -0.06, "optB88-vdW": 0.11, "RPBE": 0.17, "range": "0.23 eV, of values near zero (0.17 eV without RPBE)", "signs": "differ"}, "rates": {"about": "By transition-state theory, at kT/h over the highest in free energy of the top and the two sides, with no tunnelling, diffusion or count of equivalent paths. Where two fragments meet, a constant is per site, and is to be multiplied by both coverages. The adsorbate's atoms vibrate harmonically on a rigid slab, with imaginary modes and those under 50 cm⁻¹ raised to that, which understates the entropy of what is loosely bound.", "°C": [200, 300, 400], "forward": {"rev-vdW-DF2_zero_point_change_to_the_top_eV": 0.02, "rev-vdW-DF2_prefactor_over_the_top_at_300_°C_per_s": "2.0e+11", "log10_rate_constant_per_s": {"rev-vdW-DF2": [9.0, 9.4, 9.6], "r²SCAN+rVV10": [10.4, 10.5, 10.6], "optB88-vdW": [7.6, 8.2, 8.6], "RPBE": [5.0, 6.0, 6.8], "range": [5.4, 4.5, 3.8], "range_without_RPBE": [2.8, 2.3, 2.0]}}, "backward": {"rev-vdW-DF2_zero_point_change_to_the_top_eV": 0.07, "rev-vdW-DF2_prefactor_over_the_top_at_300_°C_per_s": "1.8e+11", "log10_rate_constant_per_s": {"rev-vdW-DF2": [8.2, 8.7, 9.0], "r²SCAN+rVV10": [9.2, 9.5, 9.7], "optB88-vdW": [8.2, 8.7, 9.0], "RPBE": [6.2, 7.0, 7.6], "range": [3.0, 2.5, 2.1], "range_without_RPBE": [1.0, 0.8, 0.7]}}}, "in_rev-vdW-DF2": {"apart": {"AlH(CH3)2F*": "F to 1 Al; H to 1 Al", "AlH(CH3)F*": "Al to 2 Al and 2 Ti; F to 1 Al; H to 1 Ti", "CH3*": "C to 1 Al"}, "along_the_path": {"before": {"eV_against_the_top_on_the_structures_mesh": -0.03, "parting_Al1–C6_Å": 2.18, "bonded": "Al to 3 Al and 1 Ti; C to 1 Al; F to 1 Al; H to 2 Al and 1 Ti"}, "top": {"eV_against_the_top_on_the_structures_mesh": 0.0, "parting_Al1–C6_Å": 2.5, "bonded": "Al to 4 Al and 1 Ti; C to 1 Al; F to 1 Al; H to 2 Al and 1 Ti"}, "after": {"eV_against_the_top_on_the_structures_mesh": -0.68, "parting_Al1–C6_Å": 3.37, "bonded": "Al to 2 Al and 1 Ti; C to 1 Al; F to 1 Al; H to 1 Al and 2 Ti"}}, "at_the_top": {"bonds_to_the_slab_Å": {"Al1–Ti(s)": [2.79], "Al1–Al(s)": [2.91, 2.92, 3.01, 3.03], "C6–Al(s)": [2.07], "F10–Al(s)": [1.88], "H11–Ti(s)": [1.79], "H11–Al(s)": [1.84, 1.88]}, "own_bonds_Å": {"Al1–C2": 1.97, "Al1–C6": 2.5, "Al1–F10": 1.87, "Al1–H11": 1.8}, "bader_charge_e": -1.73, "bader_charges_e": {"Al1": 1.79, "C2": -0.7, "C6": -0.82, "F10": -0.95}, "work_function_eV": {"clean": 4.29, "with_it": 4.24}, "d_band_centre_of_the_bonded_atoms_when_clean_eV": 1.13, "largest_move_of_a_slab_atom_Å": 0.35, "wavenumbers_cm-1": "103i 72 98 111 115 156 160 178 202 253 350 411 421 551 614 646 659 660 865 1073 1177 1194 1389 1393 1397 1408 1604 2895 2926 2959 2999 3008 3012", "structure_Å": "Al1 0.00 0.00 1.53; C2 0.99 0.15 3.22; H3 1.77 -0.63 3.29; H4 1.50 1.13 3.32; H5 0.31 0.04 4.09; C6 -1.81 1.53 2.31; H7 -1.00 2.16 2.73; H8 -2.73 2.14 2.44; H9 -1.97 0.67 2.97; F10 -1.29 -1.33 1.83; H11 -1.06 0.06 0.08; Ti(s) 0.14 0.02 -1.25; Al(s) 2.17 -1.39 -0.01; Al(s) -2.03 -1.55 0.12; Al(s) 2.18 1.43 -0.01; Al(s) -2.09 1.57 0.26"}}, "notes": ["Past the top further bonds part, to give Al(CH3)F* + CH3* + H*, so the path doesn't end at the equation's products, and any backward rate follows only from detailed balance."], "run_times": ["a search for a fragment's poses with the learned potential PET-MAD (95 atoms): 749 s on 16 vCPUs (AMD EPYC).", "a search for a step's saddles with the learned potential PET-MAD (95 atoms): 1,845 s on 16 vCPUs (AMD EPYC).", "rev-vdW-DF2 search for a saddle and its ends in our DFT code, with the learned potential PET-MAD choosing the steps (95 atoms): 1,232 s on 16 vCPUs (Intel Xeon).", "rev-vdW-DF2 relaxation of a slab in our DFT code (84 atoms): 24 s on 16 vCPUs (AMD EPYC).", "rev-vdW-DF2 single point on a slab in our DFT code, with a search for lower electronic states, 3 runs (84 to 95 atoms): 22 to 1,384 s each on 16 vCPUs (AMD EPYC, Intel Xeon).", "r²SCAN+rVV10 single point on a slab in our DFT code, with a search for lower electronic states, 2 runs (84 to 95 atoms): 122 to 251 s each on 16 vCPUs (AMD EPYC).", "optB88-vdW single point on a slab in our DFT code, with a search for lower electronic states, 2 runs (84 to 95 atoms): 37 to 75 s each on 16 vCPUs (AMD EPYC).", "RPBE single point on a slab in our DFT code, with a search for lower electronic states, 2 runs (84 to 95 atoms): 27 to 92 s each on 16 vCPUs (AMD EPYC).", "searches for saddles and their ends with a learned potential, and not DFT (95 atoms): 26 s on one shared H100.", "rev-vdW-DF2 force constants of an adsorbate by finite differences in our DFT code, 2 runs (95 atoms): 385 to 823 s each on 16 vCPUs (AMD EPYC, Intel Xeon)."]}